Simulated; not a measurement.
{"formula": "CaCrO4", "space_group": "I4_1/amd", "property": "electric field gradients and quadrupole couplings", "method": {"name": "r²SCAN", "program": "dft", "known_error": "In our tests on 74 crystals, 83 quadrupole couplings of various elements lay typically 10% from the measured ones, and within 25% four times in five, though small ones can be far off."}, "notes": ["The gradients are for atoms at rest. Vzz is the tensor's principal value of largest size. A coupling is the size of eQVzz/h, for the isotope's tabulated quadrupole moment Q (Stone, IAEA, INDC(NDS)-0833, 2021).", "The remaining notes are on the crystal's structure and ground state.", "In a chromate or an alkali metal's vanadate, the gap in r²SCAN can be too wide, as four were by 15 to 23% in our tests."], "structure": {"origin_choice": 2, "cell": {"a": 7.23, "c": 6.254}, "sites": [["Ca", "4a", 0, 0.75, 0.125], ["Cr", "4b", 0, 0.25, 0.375], ["O", "16h", 0, 0.0702, 0.2154]], "relaxed_in": "r²SCAN", "starting_structure": "a measured one from the Crystallography Open Database"}, "values": {"sites": {"Ca": {"Vzz_1e21_V_per_m2": 0.98, "asymmetry": 0.0, "isotope": "43Ca", "quadrupole_coupling_size_MHz": 0.963, "highest_NQR_line_MHz": 0.206}, "Cr": {"Vzz_1e21_V_per_m2": -1.47, "asymmetry": 0.0, "isotope": "53Cr", "quadrupole_coupling_size_MHz": 5.33, "highest_NQR_line_MHz": 2.66}, "O": {"Vzz_1e21_V_per_m2": 3.57, "asymmetry": 0.15, "Vzz_axis": "towards a neighbouring Cr", "isotope": "17O", "quadrupole_coupling_size_MHz": 2.21, "highest_NQR_line_MHz": 0.66}}}, "measured": ["The measured quadrupole coupling of its Ca atoms is 0.96 MHz, for ⁴³Ca, by solid-state nuclear magnetic resonance, on a powder (Widdifield et al., Physical Chemistry Chemical Physics, 2014).", "The measured quadrupole coupling of its Cr atoms is 4.55 MHz, for ⁵³Cr, at 295 K, by nuclear magnetic resonance (quoted by Bastow et al., Physical Review Materials, 2023)."], "ground_state": {"method": "r²SCAN", "program": "dft", "energy_above_hull_meV_per_atom": 0, "magnetic_order": "none"}, "notes_on_the_results": {"notes": ["By Löwdin's projections, O's p orbital along the axis of Vzz holds 1.51 electrons, and the two across it 1.62 each on average. These counts move charge from anions to cations, so they compare only between sites with like neighbours, and to about 0.03 electron. So small an imbalance says little about the gradient."]}, "run_times": {"this_property": ["r²SCAN single point with electric field gradients (12 atoms, 256 k-points): 9 s on 4 vCPUs (Intel Xeon).", "r²SCAN single point (12 atoms, 256 k-points): 10 s on 4 vCPUs (Intel Xeon).", "Together these used 76 vCPU-seconds."]}}